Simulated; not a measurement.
{"formula": "CuAl2", "space_group": "I4/mcm", "property": "the elastic constants, and the bulk, shear and Young's moduli", "method": {"name": "small strains, starting from the crystal as relaxed in r²SCAN+D4", "program": "our DFT code", "run_in": "r²SCAN+D4", "as_run": ["Our DFT code strained the relaxed crystal, in r²SCAN+D4."], "in_general": "The cell is strained slightly along each independent direction, its atoms are relaxed, and the elastic constants are read from the stresses, in the ground state's own method and magnetic order. The moduli are Hill's means for a dense polycrystal at 0 K. They say how a perfect crystal gives at first, and nothing of when it yields or breaks. Our DFT code, VASP or ABINIT gives the forces and stresses, and our own scripts fit the constants to them. Outside our DFT code they also relax the atoms, and they correct VASP's stress for its cutoff."}, "notes": ["Our DFT code strained the relaxed crystal, in r²SCAN+D4."], "values": {"bulk_modulus_in_GPa": 119, "shear_modulus_in_GPa": 45, "Young's_modulus_in_GPa": 121}, "structure": {"cell": {"a": 5.973, "c": 4.784}, "sites": [["Cu", "4a", 0, 0, 0.25], ["Al", "8h", 0.1592, 0.6592, 0]], "relaxed_in": "r²SCAN+D4", "starting_structure": "a measured one from the Crystallography Open Database"}, "notes_on_the_results": {"notes": ["Elastic constants in GPa (atoms relaxed under strains of about 2%, x along a and y in the plane of a and b): C₁₁ = 202, C₁₂ = 84.8, C₁₃ = 69.9, C₃₃ = 214, C₄₄ = 30.2, C₆₆ = 49.5.", "A polycrystal, by Hill's mean: bulk modulus 119 GPa, shear modulus 45.5 GPa, Young's modulus 121 GPa, Poisson's ratio 0.33.", "A scan of these strained cells with the program dftd4 found no sharp step in D4."]}, "run_times": {"this_calculation": ["Our DFT code, r²SCAN+D4 relaxation in a fixed cell for the elastic constants, 5 runs (6 atoms, 14×14×14 k-mesh): from 10 s (2 steps) to 77 s (4 steps) on 16 vCPUs, summing to 2.6 min.", "dftd4, D4 dispersion coefficients under strain (6 atoms): 1 s on 4 vCPUs (AMD EPYC).", "Together these used 41 vCPU-minutes."]}}